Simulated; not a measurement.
{"formula": "FePt", "space_group": "P4/mmm", "property": "sound speeds, the Debye temperature, and rough estimates of the thermal conductivity", "method": {"name": "Christoffel's equation for sound, starting from the crystal as relaxed in PBE+D3", "program": "dft", "run_in": "PBE+D3", "by_quantity": ["Debye temperature, longitudinal speed of sound, transverse speed of sound: PBE+D3, from the elastic constants"], "in_general": "The elastic constants, from strained cells in the ground state's own method, give the speeds and the Debye temperature. Cahill's model gives the conductivity of a glass, and Slack's formula a rough one for the crystal, with no scattering calculated and the anharmonicity guessed from Poisson's ratio. In our test on 51 measured crystals, with r²SCAN's elastic constants, Slack's was typically off by a factor of 2.6, either way. The ground state's own program gives the stresses. Our own scripts fit the elastic constants to them, and apply the published formulas."}, "structure": {"cell": {"a": 2.727, "c": 3.638}, "sites": [["Fe", "1a", 0, 0, 0], ["Pt", "1d", 0.5, 0.5, 0.5]], "relaxed_in": "PBE+D3", "starting_structure": "a measured one from the Crystallography Open Database"}, "values": {"longitudinal_sound_speed_of_a_polycrystal_in_km/s": 4.89, "shear_sound_speed_of_a_polycrystal_in_km/s": 2.68, "Debye_mean_of_the_sound_speeds_in_km/s": 2.97, "highest_sound_speed_in_any_direction_in_km/s": 5.17, "lowest_sound_speed_in_any_direction_in_km/s": 2.14, "acoustic_impedance_of_a_polycrystal_in_MRayl": 75.3, "Debye_temperature_from_the_elastic_constants_in_K": 371, "least_lattice_thermal_conductivity_at_300_K_by_Cahill's_model_in_W/(m_K)": 0.91, "lattice_thermal_conductivity_at_300_K_by_Slack's_formula_in_W/(m_K)": null}, "notes_on_the_results": {"notes": ["Sound, from the elastic constants by the DFT code's PBE+D3: in a polycrystal 4.89 km/s lengthwise and 2.68 in shear, from a bulk modulus of 220 GPa, a shear modulus of 111 GPa and a density of 15.40 g/cm³. Its acoustic impedance is 75.3 MRayl.", "The three waves' speeds in km/s are 5.10, 3.00 and 2.14 along a; 4.60, 3.00 and 3.00 along c. Over all directions they range from 2.14 to 5.17.", "Debye temperature: 371 K, from a mean speed of 2.97 km/s, which is over the single crystal's directions and weights the slowest waves most.", "Cahill's model gives 0.91 W/(m K) at 300 K for the conductivity that its lattice would have as a glass, which is roughly the least that it could have.", "In PBE+D3 it is a metal, whose electrons carry and scatter heat, so Slack's estimate is left out."]}, "run_times": {"this_calculation": ["PBE+D3 relaxation in a fixed cell for the elastic constants, 5 runs (4 atoms, 7,290 k-points, spin-polarised, 1 step): 16 to 53 s each on 16 vCPUs, summing to 2.4 min."]}}